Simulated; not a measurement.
{"formula": "Nb5Mo", "space_group": "Cmmm", "property": "Bader charges", "method": {"name": "r²SCAN, with Bader's analysis of the density", "program": "our DFT code", "known_error": "In our tests on over 100 crystals, our DFT code's and VASP's mean charges of an element differed by 0.01 e in the median, and by about 0.3 e at most, in perchlorates, where our DFT code's match a calculation with all the electrons."}, "notes": ["Sites are numbered by element in the order of the structure's list, and are given only where an element's atoms differ by 0.05 e or more.", "A Bader charge is not an oxidation state: in a salt it's usually smaller, and in an alloy it also counts how the atoms share the space.", "Our own script averages the atoms' charges, and gives any maximum of the density on a bond between two like atoms of a non-metal or metalloid to those atoms.", "Electrons between the atoms, as in an electride, count as an atom's unless the density has a maximum there."], "caution": "The crystal's structure or ground state is in some doubt; see the notes after the results.", "values": {"mean_charges_e": {"Nb": 0.14, "Mo": -0.69}, "charges_of_unlike_sites_e": {"Nb1": 0.31, "Nb2": 0.14, "Nb3": 0.05}, "mean_basin_volumes_Å3": {"Nb": 17.2, "Mo": 19.2}}, "structure": {"cell": {"a": 4.602, "b": 14.012, "c": 3.266}, "sites": [["Nb", "2a", 0, 0, 0], ["Nb", "4i", 0, 0.3384, 0], ["Nb", "4j", 0, 0.1678, 0.5], ["Mo", "2c", 0.5, 0, 0.5]], "relaxed_in": "r²SCAN", "starting_structure": "a calculated one from the Alexandria database"}, "ground_state": {"method": "r²SCAN", "program": "our DFT code", "energy_above_hull_meV_per_atom": 13, "magnetic_order": "none"}, "notes_on_the_results": {"notes": ["The remaining notes are on the crystal's structure and ground state.", "Another structure of this formula, one from Alexandria in space group P4/mmm, lies 6 meV per atom below the crystal."]}, "run_times": {"this_property": ["Our DFT code, r²SCAN single point with Bader charges (6 atoms, 864 k-points): 35 s on 4 vCPUs (AMD EPYC)."]}}